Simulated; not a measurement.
{"series": "β-Hydride elimination from NMe2 in In(NMe2)Z2, in the gas", "what_changes": "the ligand Z, which stays", "about": "These values are gathered from the members' own records, and the series may have further members that aren't given here. A pair of members is compared in the methods that have both. The methods disagree on it if two put it in opposite orders, each by more than any stated margin, and it's otherwise too close to tell if one is within that margin. Signs are counted likewise. A percentage is null where the mean size is within the margin. Agreement between methods doesn't show that they're right.", "quantities": [{"quantity": "the reaction's enthalpy at 298 K, in kJ/mol", "methods_and_checks": ["Single points, in Gaussian bases, on PBE0-D3(BJ) structures, with shared vibrational and spin–orbit terms. CCSD(T) is in a triple-zeta basis, with MP2's correction to quadruple zeta. A member may never have been made. The check that follows covers only the members that are marked as within it. On 16 measured enthalpies of reductive elimination (of H2, CH4, SiH4 or a halogen, mostly from groups 13 and 14), ωB97M-V is off by a mean of 11 kJ/mol (3.7%), and passes the marks that were set beforehand."], "members": [{"member": "InH2(NMe2) (Z = H)", "ωB97M-V": 108.9, "PBE0-D3(BJ)": 120.8, "r²SCAN-D4": 118.5, "ωB97M(2)": 115.6, "CCSD(T)": 113.4}, {"member": "InMe2(NMe2) (Z = Me)", "ωB97M-V": 109.7, "PBE0-D3(BJ)": 120.6, "r²SCAN-D4": 117.6, "ωB97M(2)": 115.7, "CCSD(T)": 113.8}, {"member": "InCl2(NMe2) (Z = Cl)", "ωB97M-V": 90.6, "PBE0-D3(BJ)": 101.5, "r²SCAN-D4": 95.9, "ωB97M(2)": 97.4, "CCSD(T)": 94.4}, {"member": "In(NMe2)3 (Z = NMe2, dimethylamido)", "ωB97M-V": 78.2, "PBE0-D3(BJ)": 87.7, "r²SCAN-D4": 81.6, "ωB97M(2)": 81.6, "CCSD(T)": 80.1}], "agreement": {"margin": 4.0, "all methods": {"on_each_member's_sign": {"agree": 4, "disagree": 0}, "on_each_pair's_order": {"agree": 5, "disagree": 0, "too_close_to_tell": 1}}, "PBE0-D3(BJ) against ωB97M-V": {"on_each_member's_sign": {"agree": 4, "disagree": 0}, "on_each_pair's_order": {"agree": 5, "disagree": 0, "too_close_to_tell": 1}, "mean_difference": 10.8, "mean_absolute_difference_as_percent_of_the_mean_size": 11.2, "mean_absolute_difference_in_changes_between_members_as_percent_of_their_mean_size": 6.4}, "r²SCAN-D4 against ωB97M-V": {"on_each_member's_sign": {"agree": 4, "disagree": 0}, "on_each_pair's_order": {"agree": 5, "disagree": 0, "too_close_to_tell": 1}, "mean_difference": 6.55, "mean_absolute_difference_as_percent_of_the_mean_size": 6.8, "mean_absolute_difference_in_changes_between_members_as_percent_of_their_mean_size": 18.8}, "ωB97M(2) against ωB97M-V": {"on_each_member's_sign": {"agree": 4, "disagree": 0}, "on_each_pair's_order": {"agree": 5, "disagree": 0, "too_close_to_tell": 1}, "mean_difference": 5.72, "mean_absolute_difference_as_percent_of_the_mean_size": 5.9, "mean_absolute_difference_in_changes_between_members_as_percent_of_their_mean_size": 9.7}, "CCSD(T) against ωB97M-V": {"on_each_member's_sign": {"agree": 4, "disagree": 0}, "on_each_pair's_order": {"agree": 5, "disagree": 0, "too_close_to_tell": 1}, "mean_difference": 3.57, "mean_absolute_difference_as_percent_of_the_mean_size": 3.7, "mean_absolute_difference_in_changes_between_members_as_percent_of_their_mean_size": 7.2}}}, {"quantity": "the saddle point's enthalpy over the separate reactants at 298 K, in kJ/mol", "methods_and_checks": ["Single points, in Gaussian bases, on PBE0-D3(BJ) structures, with shared vibrational and spin–orbit terms. CCSD(T) is in a triple-zeta basis, with MP2's correction to quadruple zeta. A member may never have been made. The check that follows covers only the members that are marked as within it. A check on 9 measured activation energies (of β-hydride elimination from alkyls of B, Al and Ga, and of the decay of SiH4, Si2H6 and GeH4) missed its marks, as only 5 gave a saddle in PBE0. With ωB97M-V added for such saddles, 9 of the same cases give one, and ωB97M-V is off by a mean of 10 kJ/mol (6.3%), and most on Si2H6, whose saddle lies under its products. Its changes between like molecules are 83% off, and too few are clear for a verdict."], "members": [{"member": "InH2(NMe2) (Z = H)", "ωB97M-V": 142.4, "PBE0-D3(BJ)": 140.0, "r²SCAN-D4": 128.4, "ωB97M(2)": 145.4, "CCSD(T)": 143.7}, {"member": "InMe2(NMe2) (Z = Me)", "ωB97M-V": 142.3, "PBE0-D3(BJ)": 139.7, "r²SCAN-D4": 126.7, "ωB97M(2)": 144.9, "CCSD(T)": 142.8}, {"member": "InCl2(NMe2) (Z = Cl)", "ωB97M-V": 162.1, "PBE0-D3(BJ)": 159.9, "r²SCAN-D4": 148.6, "ωB97M(2)": 164.8, "CCSD(T)": 163.9}, {"member": "In(NMe2)3 (Z = NMe2, dimethylamido)", "ωB97M-V": 161.2, "PBE0-D3(BJ)": 155.6, "r²SCAN-D4": 140.5, "ωB97M(2)": 163.0, "CCSD(T)": 160.6}], "agreement": {"margin": 4.0, "all methods": {"on_each_member's_sign": {"agree": 4, "disagree": 0}, "on_each_pair's_order": {"agree": 4, "disagree": 0, "too_close_to_tell": 2}}, "PBE0-D3(BJ) against ωB97M-V": {"on_each_member's_sign": {"agree": 4, "disagree": 0}, "on_each_pair's_order": {"agree": 4, "disagree": 0, "too_close_to_tell": 2}, "mean_difference": -3.2, "mean_absolute_difference_as_percent_of_the_mean_size": 2.1, "mean_absolute_difference_in_changes_between_members_as_percent_of_their_mean_size": 13.3}, "r²SCAN-D4 against ωB97M-V": {"on_each_member's_sign": {"agree": 4, "disagree": 0}, "on_each_pair's_order": {"agree": 4, "disagree": 0, "too_close_to_tell": 2}, "mean_difference": -15.9, "mean_absolute_difference_as_percent_of_the_mean_size": 10.5, "mean_absolute_difference_in_changes_between_members_as_percent_of_their_mean_size": 29.7}, "ωB97M(2) against ωB97M-V": {"on_each_member's_sign": {"agree": 4, "disagree": 0}, "on_each_pair's_order": {"agree": 4, "disagree": 0, "too_close_to_tell": 2}, "mean_difference": 2.53, "mean_absolute_difference_as_percent_of_the_mean_size": 1.7, "mean_absolute_difference_in_changes_between_members_as_percent_of_their_mean_size": 4.7}, "CCSD(T) against ωB97M-V": {"on_each_member's_sign": {"agree": 4, "disagree": 0}, "on_each_pair's_order": {"agree": 4, "disagree": 0, "too_close_to_tell": 2}, "mean_difference": 0.75, "mean_absolute_difference_as_percent_of_the_mean_size": 0.7, "mean_absolute_difference_in_changes_between_members_as_percent_of_their_mean_size": 10.2}}}]}